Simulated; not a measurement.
{"formula": "BiPdCl6", "space_group": "C2/m", "property": "band gap", "method": {"name": "HSE06, without phonons or spin–orbit coupling", "program": "dft", "known_error": "In our one test on a magnet of a 4d or 5d metal HSE06's gap was about 2 eV wider than the measured one, and in 44 magnetic insulators of 3d metals it missed by 0.7 eV on average."}, "notes": ["Whether the gap is direct is judged in the zone of the magnetic cell, which is twice as large as the crystal's primitive cell and folds its bands.", "Spin–orbit coupling, which is left out, may narrow or close this gap.", "In our tests on 266 insulators with bismuth, it took 0.45 eV off the gap in the median, and up to 1.7.", "The remaining notes are on the crystal's structure and ground state.", "r²SCAN+rVV10 can choose the wrong magnetic order, or give one to a crystal that really has none."], "caution": "The crystal's structure or ground state is in some doubt; see the notes after the results.", "values": {"band_gap_eV": 1.15, "gap_type": "indirect", "least_direct_gap_eV": 1.34, "band_gap_with_spin_orbit_eV": null, "sizes_of_the_largest_moments_within_atomic_spheres_μB": {"Pd": 0.51}}, "structure": {"cell": {"a": 7.526, "b": 9.896, "c": 6.736, "beta": 111.34}, "sites": [["Bi", "2a", 0, 0, 0], ["Pd", "2c", 0, 0, 0.5], ["Cl", "4i", 0.2688, 0, 0.4098], ["Cl", "8j", 0.1412, 0.1727, 0.7794]], "relaxed_in": "r²SCAN+rVV10", "starting_structure": "a calculated one from the Alexandria database"}, "ground_state": {"method": "r²SCAN+rVV10", "program": "dft", "energy_above_hull_meV_per_atom": 106, "band_gap_eV": 0.17, "band_gap_with_spin_orbit_eV": 0.17, "magnetic_order": "antiferromagnetic", "kind_of_order_is_decided_in_this_method": false}, "notes_on_the_results": {"notes": ["HSE06 with spin–orbit coupling isn't set up here for magnets. The change that the coupling makes in r²SCAN+rVV10 would leave a gap of 1.15 eV, but what it does to this partly filled shell there needn't hold in HSE06.", "The remaining notes are on the crystal's structure and ground state.", "The magnetic order is undecided, since the orders that were compared may have ended in different structures or states.", "Against the structure on which the magnetic orders were first compared, the lowest one's relaxation strains the crystal by up to 3.5% and shifts atoms by up to 0.08 Å."]}, "run_times": {"this_property": ["HSE06 single point with band energies, 2 runs (16 atoms, 18 k-points, spin-polarised): 66 s (bands at 10 k-points) and 73 s (bands at 8 k-points) on 16 vCPUs (Intel Xeon)."]}}